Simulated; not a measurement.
{"formula": "MgZr2C", "space_group": "R3m", "property": "magnetic ground state among collinear orders", "method": {"name": "r²SCAN", "program": "dft", "known_error": "On metals with no moment on V to Ni or in an f shell in our tests, it told rightly whether a magnet has a net moment or is an antiferromagnet in 4 of 7, gave moments to 7 of 18 that have no magnetic order, and made weak magnets' moments several times too large. Its competing phases and elements may have used any of our builds. Put on one zero, their energies agreed within 0.13 meV per atom in nine of ten, but about one magnetic run in fifty ended in another state."}, "notes": ["The moments are spins alone, and a site's is that within a sphere whose radius is about 0.4 of its atom's shortest bond.", "A label such as Zr1 counts that element's sites, in the structure's order."], "caution": "Some of these results are doubtful; see the notes after them.", "structure": {"cell": {"a": 3.329, "c": 23.891}, "sites": [["Mg", "3a", 0, 0, 0], ["Zr", "3a", 0, 0, 0.2181], ["Zr", "3a", 0, 0, 0.4474], ["C", "3a", 0, 0, 0.8324]], "relaxed_in": "r²SCAN", "starting_structure": "a calculated one from the Alexandria database"}, "values": {"magnetic_order": "antiferromagnetic", "kind_of_order_is_decided_in_this_method": true, "net_moment_μB_per_formula_unit": 0.0, "site_moments_μB": {"Mg": [0.02, -0.02], "Zr1": [0.08, -0.08], "Zr2": [0.03, -0.03], "C": [0.01, -0.01]}, "list_of_orders": [{"order": "the ground state's order (spins opposed in all of the Zr1–Zr1 pairs at 8.20 Å)", "energy_meV_per_magnetic_atom": -1.2}, {"order": "parallel spins", "energy_meV_per_magnetic_atom": 0}]}, "ground_state": {"method": "r²SCAN", "program": "dft", "energy_above_hull_meV_per_atom": 33}, "notes_on_the_results": {"notes": ["By their coarse meshes of k-points, the list's energies can be several meV off.", "The crystal's relaxation began in space group Cm with 4 atoms in the primitive cell, and ended within 0.03 Å of the higher symmetry of space group R3m.", "The crystal lies 33 meV per atom above another structure of this formula, one from Alexandria in space group R-3m.", "Spins are parallel out to 6.66 Å, and opposed in all of the Zr1–Zr1 pairs at 8.19 Å and in none at 8.81 Å. Each spin is spread over several atoms or lies between them. The spin density's absolute value adds up to 0.45 μB per formula unit, and the moments within atomic spheres, without their signs, to 0.13. The state that counts as parallel spins has a net moment of 0.24 μB per formula unit, though part of that state's own spin density is opposed, so that its absolute value adds up to 0.43. DFT often gives a metal weak moments that the real one lacks, so this one's may not be real.", "This is the lowest state found from 11 collinear starts. The list's distances and energies, per magnetic atom, are from rougher runs with fewer k-points, on the structure relaxed from parallel spins. With the two compared states relaxed and with the full k-points, this state lies 3.2 meV per magnetic atom below parallel spins. Most of the moment lies outside the spheres of the atoms that count as magnetic, so these energies aren't couplings between those atoms' spins. The list leaves out the starts that lost their opposed spins, or that were compared only on other k-points. The atoms that count as magnetic here are half of the Zr."]}}